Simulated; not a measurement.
{"formula": "BaCu3", "space_group": "Pmmn", "property": "plasma frequency and Fermi velocity", "method": {"name": "r²SCAN", "program": "The DFT code and BoltzTraP2 26.3.1", "known_error": "In our tests on 28 metals, its plasma frequencies missed the measured ones by 13% in the median and were mostly too high, most of all in the magnets Fe and FeSn, at 1.7 and 2.6 times the measured."}, "notes": ["BoltzTraP2 interpolated the bands from 216 irreducible k-points. The sums over the Fermi surface are at 300 K, without spin–orbit coupling. The plasma frequency is Drude's, unscreened. All electrons are taken to have one mean free path λ, which isn't calculated. Correlations that make electrons heavier are left out."], "values": {"plasma_frequency_eV": 4.01, "rms_fermi_velocity_1e5_m_per_s": 5.68, "resistivity_times_mean_free_path_1e-16_ohm_m2": 19.4, "lowest_plasma_frequency_eV": 2.13, "highest_plasma_frequency_eV": 4.93, "resistivity_times_mean_free_path_along_best_axis_1e-16_ohm_m2": 14.0, "resistivity_times_mean_free_path_along_worst_axis_1e-16_ohm_m2": 43.5}, "structure": {"origin_choice": 2, "cell": {"a": 4.211, "b": 6.861, "c": 5.894}, "sites": [["Ba", "2a", 0.25, 0.25, 0.1165], ["Cu", "2b", 0.25, 0.75, 0.3909], ["Cu", "4e", 0.25, 0.0655, 0.5908]], "relaxed_in": "r²SCAN", "starting_structure": "a calculated one from the Alexandria database"}, "ground_state": {"method": "r²SCAN", "program": "dft", "energy_above_hull_meV_per_atom": 13, "magnetic_order": "none"}, "notes_on_the_results": {"notes": ["The plasma frequency is 4.93 eV along a, 4.41 along b and 2.13 along c, with a root mean square of 4.01. On their own k-mesh, these sums have 0.41 states per eV and atom at the Fermi level.", "The resistivity times λ is 14.0 × 10⁻¹⁶ Ω m² along a, 16.7 along b and 43.5 along c, with a harmonic mean of 19.4.", "The remaining notes are on the crystal's structure and ground state.", "The crystal lies 13 meV per atom above another structure of this formula, one from Alexandria in space group R-3m."]}, "run_times": {"this_property": ["r²SCAN single point with band energies (8 atoms, 280 k-points, bands at 84 k-points): 36 s on 4 vCPUs (Intel Xeon).", "r²SCAN single point with band energies, 2 runs (8 atoms, 280 k-points): 7 s (bands at 216 k-points) and 12 s (bands at 320 k-points) on 16 vCPUs (AMD EPYC).", "BoltzTraP2, band interpolation and Boltzmann transport, 2 runs (8 atoms): 3 s (5 bands, 84 irreducible k-points) and 4 s (6 bands, 216 irreducible k-points) on 4 vCPUs (AMD EPYC).", "Together these used 7.9 vCPU-minutes."]}}